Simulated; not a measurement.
{"formula": "MgFeAlO4", "space_group": "P4_122", "property": "effective masses", "method": {"name": "r²SCAN+U without spin–orbit coupling or phonons, as the bare bands' conductivity masses, averaged over each edge's carriers at 300 K", "program": "The DFT code and BoltzTraP2 26.3.1"}, "notes": ["A carrier's mass is the harmonic mean over directions.", "The distance to the next band is the least at one k-point, among the states within 0.1 eV of the edge.", "The moments are held in their order, which a real crystal may have lost at 300 K. Another order, even of nearly the same energy, can halve or double a heavy mass.", "Values are capped at 50 mₑ. A heavier mass is only rough, and the interpolation's noise can make it far too light.", "These masses can depend strongly on the U, and with the same U two codes differed by a quarter in one of our tests. Real carriers in such a crystal may hop as small polarons, which are left out.", "The remaining notes are on the crystal's structure and ground state.", "In our tests on oxides, the gap in r²SCAN with a U missed measured ones by 0.5 eV on average, and was about as often too wide as too narrow.", "r²SCAN+U can choose the wrong magnetic order, or give one to a crystal that really has none."], "caution": "Some of these results are doubtful; see the notes after them.", "structure": {"cell": {"a": 5.821, "c": 8.227}, "sites": [["Mg", "4a", 0, 0.2443, 0], ["Fe", "4b", 0.5, 0.2411, 0], ["Al", "4c", 0.2516, 0.2516, 0.375], ["O", "8d", 0.0018, 0.2546, 0.7489], ["O", "8d", 0.2541, 0.4955, 0.9965]], "relaxed_in": "r²SCAN+U (U = 2.5 eV on Fe)", "starting_structure": "a calculated one from the Open Quantum Materials Database"}, "values": {"electron_mass_mₑ": 10, "electron_masses_by_direction_mₑ": {"in the ab plane": "over 50", "along c": 3.8}, "electron_density_of_states_mass_mₑ": 8.2, "effective_density_of_conduction_states_at_300_K_per_cm3": 5.9e+20, "distance_to_the_next_conduction_band_of_its_spin_eV": 0.08, "hole_mass_mₑ": 6.6, "hole_masses_by_direction_mₑ": {"in the ab plane": 12, "along c": 3.5}, "hole_density_of_states_mass_mₑ": 12, "effective_density_of_valence_states_at_300_K_per_cm3": 1.1e+21, "distance_to_the_next_valence_band_of_its_spin_eV": 0.0}, "ground_state": {"method": "r²SCAN+U", "program": "dft", "energy_above_hull_meV_per_atom": 48, "magnetic_order": "antiferromagnetic"}, "notes_on_the_results": {"notes": ["Electrons: 64 mₑ in the ab plane and 3.79 along c, with a harmonic mean of 10.2. Their density-of-states mass, with all bands and valleys, is 8.23 mₑ. At the edge's own wavevector, the next band of its spin lies 0.26 eV higher. Among the states within 0.1 eV of the edge, that vertical distance falls to about 0.08 eV.", "The magnetic cell is twice as large as the crystal's primitive cell. That folds the bands, so the next band can be the same one, brought from another wavevector.", "The remaining notes are on the crystal's structure and ground state.", "Another structure of this formula, one from the Materials Project in space group Imma, lies 17 meV per atom below the crystal."], "on_the_method": {"known_error": "We have no test on magnets or on bands as narrow as its electrons' and holes', whose masses depend strongly on the functional and the U, and whose real carriers often hop as small polarons."}}, "run_times": {"this_property": ["r²SCAN+U single point with band energies, 8 runs (56 atoms, 96 k-points, spin-polarised): from 33 s (bands at 18 k-points) to 7.9 min (bands at 160 k-points) on 16 vCPUs, summing to 34 min.", "BoltzTraP2, band interpolation and Boltzmann transport (56 atoms, 26 bands, 268 irreducible k-points): 9 s on 4 vCPUs (AMD EPYC).", "Together these used 9.0 vCPU-hours."]}}